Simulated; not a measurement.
{"material": "YIn3", "structure_type": "space group Pm-3m", "space_group": "Pm-3m (221)", "method": "Plane-wave PAW DFT, on a perfect, fully ordered crystal. r²SCAN, PBEsol and RPBE each relaxed it at 0 K within its space group, and searched its primitive cell for a lower electronic or magnetic state. Each keeps its own lattice. The main method is r²SCAN, whose lattice and moments any further method takes, with no such search. Spin–orbit coupling is left out unless it's named. Each film or square line is a flawless single crystal at 295 K, with the bulk's bands, and with walls that are assumed to scatter every electron diffusely. Grain boundaries, liners, surface states and confinement are left out, so the narrowest widths only show that model's limit. It's solved in the relaxation-time approximation, in which each state takes the transport time of the nearest patch of the Fermi surface in the bulk's full Boltzmann solution for scattering by phonons. A mean is over 192 evenly spread orientations, as for long grains in series.", "lab_check": "This model passed its lab check on elemental metals' films. With diffuse faces the main method differed from 16 measured rises in resistivity of thin single-crystal films, of 6 elemental metals and nearly all from one laboratory, by 39% on average (12 too low), where our limit for passing is 50%, and gave about half of the one magnet's. It differed from 12 less certain values by a factor of 1.5 on average. An earlier study of this model missed a stricter limit on more films. Lines are unchecked. No compound has a firm check.", "conventional_cell_by_method": {"r²SCAN": {"a_A": 4.6156}, "PBEsol": {"a_A": 4.565}, "RPBE": {"a_A": 4.7098}}, "primitive_cell_in_r²SCAN": {"vectors_A": [[4.6156, 0.0, 0.0], [0.0, 4.6156, 0.0], [0.0, 0.0, 4.6156]], "fractional_sites": [["Y", 0.0, 0.0, 0.0], ["In", 0.0, 0.5, 0.5], ["In", 0.5, 0.0, 0.5], ["In", 0.5, 0.5, 0.0]]}, "largest_difference_from_a_fuller_solution_on_the_Cartesian_axes_at_5_to_20_nm_percent": {"r²SCAN": 0.4, "PBEsol": 0.5, "RPBE": 0.5, "r²SCAN with spin–orbit coupling": 0.5}, "widths_nm": [2, 3, 4, 5, 7, 10, 15, 20, 30, 50], "mean_resistivity_uohm_cm": {"r²SCAN": {"bulk": 13.3, "film": [38.3, 30.9, 26.9, 24.3, 21.3, 18.9, 17.0, 16.0, 15.1, 14.3], "line": [68.6, 50.6, 41.4, 35.8, 29.4, 24.4, 20.6, 18.7, 16.8, 15.3]}, "PBEsol": {"bulk": 12.6, "film": [37.0, 29.7, 25.8, 23.3, 20.4, 18.1, 16.2, 15.2, 14.3, 13.6], "line": [66.8, 49.1, 40.1, 34.6, 28.3, 23.5, 19.7, 17.8, 16.0, 14.5]}, "RPBE": {"bulk": 15.2, "film": [41.5, 33.6, 29.4, 26.7, 23.5, 21.0, 19.0, 18.0, 17.0, 16.3], "line": [72.8, 53.9, 44.4, 38.5, 31.8, 26.7, 22.7, 20.7, 18.8, 17.3]}, "r²SCAN with spin–orbit coupling": {"bulk": 14.2, "film": [39.7, 32.0, 27.9, 25.3, 22.3, 19.8, 17.9, 16.9, 15.9, 15.2], "line": [70.3, 51.9, 42.6, 37.0, 30.4, 25.4, 21.5, 19.6, 17.7, 16.2]}}, "least_and_most_of_the_orientations_tried_in_r²SCAN_uohm_cm": {"film": {"5 nm": [22.5, 25.7], "10 nm": [18.2, 19.6], "20 nm": [15.7, 16.4]}, "line": {"5 nm": [33.1, 37.5], "10 nm": [23.4, 25.3], "20 nm": [18.3, 19.2]}}, "by_top_face_in_r²SCAN_uohm_cm": {"(001), with the current along [100]": {"film": {"5 nm": 24.0, "10 nm": 19.0, "20 nm": 16.1}, "line": {"5 nm": 37.1, "10 nm": 25.2, "20 nm": 19.0}}, "(001), with the current at right angles to [100]": {"film": {"5 nm": 24.0, "10 nm": 19.0, "20 nm": 16.1}, "line": {"5 nm": 37.1, "10 nm": 25.2, "20 nm": 19.0}}, "(110), with the current along [001]": {"film": {"5 nm": 25.7, "10 nm": 19.6, "20 nm": 16.4}, "line": {"5 nm": 37.3, "10 nm": 25.3, "20 nm": 19.2}}, "(110), with the current at right angles to [001]": {"film": {"5 nm": 23.2, "10 nm": 18.4, "20 nm": 15.8}, "line": {"5 nm": 33.1, "10 nm": 23.5, "20 nm": 18.3}}, "(111), with the current along [10-1]": {"film": {"5 nm": 22.5, "10 nm": 18.2, "20 nm": 15.7}, "line": {"5 nm": 33.1, "10 nm": 23.4, "20 nm": 18.3}}, "(111), with the current at right angles to [10-1]": {"film": {"5 nm": 22.5, "10 nm": 18.2, "20 nm": 15.7}, "line": {"5 nm": 35.9, "10 nm": 24.4, "20 nm": 18.6}}}, "mean_resistivity_of_a_10_nm_line": {"range_across_methods_as_percent_of_their_mean": 13.0, "over_copper's_in_the_same_functional": {"r²SCAN": 3.01, "PBEsol": 2.93, "RPBE": 3.08, "r²SCAN with spin–orbit coupling": 3.13}}, "mean_resistivity_of_a_5_nm_line": {"range_across_methods_as_percent_of_their_mean": 11.0, "over_copper's_in_the_same_functional": {"r²SCAN": 2.47, "PBEsol": 2.41, "RPBE": 2.5, "r²SCAN with spin–orbit coupling": 2.55}}, "run_times": ["r²SCAN relaxation of the crystal, with a search for lower electronic states, in the DFT code (4 atoms): 54 s on 32 vCPUs (Intel Xeon).", "PBEsol relaxation of the crystal, with a search for lower electronic states, in the DFT code (4 atoms): 12 s on 32 vCPUs (AMD EPYC).", "RPBE relaxation of the crystal, with a search for lower electronic states, in the DFT code (4 atoms): 12 s on 32 vCPUs (AMD EPYC).", "r²SCAN phonons and phonon-limited resistivity, in the DFT code (4 atoms): 29 s on one H100.", "PBEsol phonons and phonon-limited resistivity, in the DFT code (4 atoms): 29 s on one H100.", "RPBE phonons and phonon-limited resistivity, in the DFT code (4 atoms): 35 s on one H100.", "r²SCAN with spin–orbit coupling phonons and phonon-limited resistivity, in the DFT code (4 atoms): 562 s on 32 vCPUs (AMD EPYC)."]}